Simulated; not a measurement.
{"formula": "C6H8MnN10O2", "space_group": "Aea2", "property": "band gap and magnetic moments under pressure", "method": {"name": "r²SCAN+rVV10, from cells of slightly less and more volume with the shape and atoms relaxed, at 0 K", "program": "dft", "known_error": "In our tests of r²SCAN on nine mostly stiff crystals without moments, the gap's dE/d ln V was on average 1.0 eV from the measured one and its dE/dP 7 meV per GPa, though a soft crystal's error per GPa can be many times that, and those tests say nothing of a magnet's slopes."}, "notes": ["Its molecules, chains or layers are only weakly bound to one another, so the modulus, and any slope per GPa, is rough.", "The remaining notes are on the crystal's structure and ground state.", "Without a U, the gap in r²SCAN+rVV10 of a compound with moments on an open d shell can be several times too narrow.", "r²SCAN+rVV10 can choose the wrong magnetic order, or give one to a crystal that really has none."], "caution": "The crystal's structure or ground state is in some doubt; see the notes after the results.", "structure": {"cell": {"a": 9.486, "b": 12.083, "c": 8.851}, "sites": [["Mn", "4a", 0, 0, 0.0031], ["C", "8b", 0.0085, 0.1379, 0.4937], ["C", "8b", 0.0331, 0.2488, 0.5613], ["C", "8b", 0.2062, 0.3525, 0.7053], ["O", "8b", 0.0447, 0.1713, 0.0331], ["N", "8b", 0.1482, 0.2561, 0.651], ["N", "8b", 0.1672, 0.4555, 0.6681], ["N", "8b", 0.1575, 0.4592, 0.3218], ["N", "8b", 0.1856, 0.3517, 0.3007], ["N", "8b", 0.2439, 0.0215, 0.7441], ["H", "8b", 0.0526, 0.1397, 0.3794], ["H", "8b", 0.0622, 0.0734, 0.5569], ["H", "8b", 0.1039, 0.3786, -0.014], ["H", "8b", 0.1994, 0.1844, 0.6798]], "relaxed_in": "r²SCAN+rVV10", "starting_structure": "a measured one from the Crystallography Open Database"}, "values": {"gap_slope_with_pressure_meV_per_GPa": -187, "gap_slope_with_log_volume_eV": 5.77, "least_direct_gap_slope_with_log_volume_eV": 5.7, "log_moment_slope_with_log_volume": 0.02, "hydrostatic_bulk_modulus_GPa": 30.9}, "ground_state": {"method": "r²SCAN+rVV10", "program": "dft", "energy_above_hull_meV_per_atom": 203, "band_gap_eV": 2.44, "magnetic_order": "antiferromagnetic"}, "notes_on_the_results": {"notes": ["With 2% less and more volume (steps of 0.02 in ln V), and the shape and atoms relaxed, in the same magnetic order, the pressure changes by +0.66 and −0.57 GPa, which is a bulk modulus of 30.9 GPa. Each 1% of volume changes a by 0.08%, b by 0.31% and c by 0.61%.", "The r²SCAN+rVV10 gap changes by −116 meV when squeezed and by +115 meV when stretched, so dE/d ln V is 5.77 eV and dE/dP is −186.9 meV per GPa.", "The least direct gap changes by −114 meV when squeezed and by +114 meV when stretched, so its dE/d ln V is 5.70 eV and its dE/dP is −184.7 meV per GPa.", "The integral of the spin density's size, which is 0.18 μB per atom, changes by −0.04% when squeezed and by +0.04% when stretched, so d ln m/d ln V is 0.02.", "The remaining notes are on the crystal's structure and ground state.", "In rougher runs, whose k-points may differ, another magnetic order lies only 2.5 meV per Mn above the one that is given, and has a gap in r²SCAN+rVV10 that is about 0.3 eV narrower."]}, "run_times": {"this_property": ["r²SCAN+rVV10 relaxation in a fixed cell, 6 runs (54 atoms, 96 k-points, spin-polarised): from 1.9 min (4 steps) to 4.1 min (8 steps) on 16 vCPUs (AMD EPYC), summing to 18 min.", "r²SCAN+rVV10 single point with band energies, 3 runs (54 atoms, 96 k-points, bands at 60 k-points, spin-polarised): 92 s to 2.0 min each on 16 vCPUs (AMD EPYC), summing to 5.4 min.", "Together these used 6.2 vCPU-hours."]}}